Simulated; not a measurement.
{"formula": "ScPSe4", "space_group": "P-1", "property": "Seebeck coefficient against doping and temperature", "of": {"carriers": "holes"}, "method": {"name": "Boltzmann equation at a constant relaxation time, on r²SCAN's bands with spin–orbit coupling and without rVV10", "program": "The DFT code and BoltzTraP2 26.3.1", "known_error": "In our only tests with gaps over 1 eV in r²SCAN, on three oxides and TiCoSb, whose gaps reach 2.2 eV, it fell short of all 14 measured coefficients, typically by a third."}, "notes": ["BoltzTraP2 interpolated the bands from 415 k-points that symmetry leaves distinct, and misses further points near the edges by about 1 meV.", "Each mass is that of one parabolic band with as many holes and the same conductivity or Seebeck coefficient. Those are of the holes alone, and count the undoped crystal's own among them.", "The values without an axis are for grains of all orientations side by side. In so low a symmetry the axes are the conductivity's principal ones, which are found anew at each doping and temperature.", "While one sign of carrier conducts, the coefficient depends on how the relaxation time changes with energy, and not on its length. The second set of values has scattering in proportion to the density of states, which in doped crystals missed measurements by more, nearly always falling short, and sometimes had the wrong sign.", "The highest power factor is sought among the dopings of 10¹⁷ to 10²¹ per cm³ that give the coefficient the carriers' own sign, and leave the Fermi level within 0.5 eV of the gap.", "Doping only moves the Fermi level in the static crystal's bands, which is crude at 10²¹ per cm³. Phonon drag and polarons are left out, and whether the crystal can be so doped or so heated isn't calculated.", "The remaining notes are on the crystal's structure and ground state.", "The gap in r²SCAN+rVV10 is typically 20 to 30% too narrow, by our tests."], "caution": "Some of these results are doubtful; see the notes after them.", "values": {"net_doping_per_cm3": [1e+18, 1e+19, 1e+20, 1e+21], "seebeck_coefficient_microvolt_per_K": {"300 K": [616, 418, 224, 60], "600 K": [689, 491, 294, 108], "900 K": [638, 534, 337, 148]}, "seebeck_coefficient_with_scattering_by_density_of_states_microvolt_per_K": {"300 K": [572, 375, 184, 36], "600 K": [648, 449, 253, 70], "900 K": [480, 489, 294, 104]}, "seebeck_coefficient_by_axis_microvolt_per_K": {"best conducting": {"300 K": [622, 424, 229, 58], "600 K": [689, 491, 293, 103], "900 K": [666, 529, 332, 140]}, "second": {"300 K": [598, 400, 207, 59], "600 K": [683, 484, 289, 118], "900 K": [675, 540, 344, 163]}, "third": {"300 K": [612, 414, 224, 83], "600 K": [711, 513, 317, 138], "900 K": [338, 564, 374, 188]}}, "conductivity_over_relaxation_time_1e18_per_ohm_m_s": {"300 K": [0.021, 0.21, 2.0, 16], "600 K": [0.017, 0.17, 1.7, 13], "900 K": [0.015, 0.14, 1.3, 11]}, "conductivity_over_relaxation_time_by_axis_1e18_per_ohm_m_s": {"best conducting": {"300 K": [0.045, 0.45, 4.5, 37], "600 K": [0.038, 0.38, 3.7, 30], "900 K": [0.032, 0.3, 2.9, 24]}, "second": {"300 K": [0.014, 0.14, 1.3, 8.3], "600 K": [0.01, 0.1, 0.97, 7.6], "900 K": [0.0087, 0.081, 0.79, 6.8]}, "third": {"300 K": [0.0035, 0.035, 0.34, 3.0], "600 K": [0.0031, 0.031, 0.31, 2.8], "900 K": [0.004, 0.029, 0.28, 2.7]}}, "undoped_seebeck_coefficient_microvolt_per_K": {"600 K": -256, "900 K": -205}, "undoped_seebeck_coefficient_with_scattering_by_density_of_states_microvolt_per_K": {"600 K": -666, "900 K": -482}, "undoped_seebeck_coefficient_by_axis_microvolt_per_K": {"best conducting": {"600 K": 1, "900 K": -60}, "second": {"600 K": -897, "900 K": -608}, "third": {"600 K": 338, "900 K": 281}}, "undoped_conductivity_over_relaxation_time_1e18_per_ohm_m_s": {"600 K": 9.4e-05, "900 K": 0.0071}, "undoped_conductivity_over_relaxation_time_by_axis_1e18_per_ohm_m_s": {"best conducting": {"600 K": 0.00016, "900 K": 0.012}, "second": {"600 K": 9.2e-05, "900 K": 0.0069}, "third": {"600 K": 3.1e-05, "900 K": 0.0022}}, "undoped_carriers_of_each_sign_per_cm3": {"600 K": 2100000000000000.0, "900 K": 1.8e+17}, "fermi_level_below_the_valence_band_top_eV": {"300 K": [-0.12, -0.06, 0.0, 0.12], "600 K": [-0.3, -0.18, -0.06, 0.1], "900 K": [-0.5, -0.33, -0.14, 0.07]}, "conductivity_mass_in_electron_masses": {"300 K": [1.4, 1.4, 1.4, 1.8], "600 K": [1.7, 1.7, 1.7, 2.1], "900 K": [2.1, 2.1, 2.1, 2.5]}, "seebeck_mass_in_electron_masses": {"300 K": [2.6, 2.6, 2.5, 2.0], "600 K": [2.3, 2.3, 2.2, 2.0], "900 K": [2.1, 2.1, 2.1, 2.0]}, "highest_power_factor_over_relaxation_time_1e10_W_per_m_K2_s": {"300 K": 11, "600 K": 20, "900 K": 26}, "doping_at_that_power_factor_per_cm3": {"300 K": 2e+20, "600 K": 4e+20, "900 K": 7e+20}, "seebeck_coefficient_at_that_power_factor_microvolt_per_K": {"300 K": 162, "600 K": 176, "900 K": 181}, "gap_of_these_bands_eV": 1.2}, "structure": {"cell": {"a": 6.527, "b": 6.796, "c": 6.942, "alpha": 84.5, "beta": 88.75, "gamma": 80.76}, "sites": [["Sc", "2i", 0.2047, 0.1929, 0.0652], ["P", "2i", 0.3113, 0.7704, 0.8079], ["Se", "2i", 0.0732, 0.0416, 0.7411], ["Se", "2i", 0.1122, 0.54, 0.7774], ["Se", "2i", 0.4127, 0.2597, 0.3739], ["Se", "2i", 0.4082, 0.7809, 0.1107]], "relaxed_in": "r²SCAN+rVV10", "starting_structure": "a calculated one from the Alexandria database"}, "ground_state": {"method": "r²SCAN+rVV10", "program": "dft", "energy_above_hull_meV_per_atom": 0, "magnetic_order": "none"}, "notes_on_the_results": {"notes": ["The undoped crystal's own electrons and holes change the coefficient by 10 μV/K or more up to 10¹⁸ per cm³ at 900 K, and the second set's often at heavier doping and lower temperature too. Those values hang on the gap, and on giving electrons and holes the same relaxation time. r²SCAN usually makes a gap too narrow. HSE06 gives these bands a gap of 1.72 eV.", "The bands have a gap of 1.20 eV, against a gap of 1.21 eV without spin–orbit coupling.", "Within 0.3 eV of their top, the valence bands have maxima at a point near k = (−0.32, 0.03, 0.1) (2 valleys), at the zone-boundary point k = (0.5, 0, 0) (one valley, 0.18 eV lower) and at the zone-boundary point k = (0, 0, 0.5) (one valley, 0.28 eV lower). Here k is in the reciprocal axes of the conventional cell. Valleys with a barrier of under 15 meV between them count as one.", "The undoped values hang on the gap, and the coefficient above all on the assumption that electrons and holes have the same relaxation time. At 600 K they hold only for a perfect crystal, since a real one's defects can outnumber so few carriers. At 600 K the coefficient can be tens of μV/K off, since the sums count no state over 18 kT from the Fermi level. At 300 K the gap is too wide for the sums to give them."]}, "run_times": {"this_property": ["r²SCAN single point (12 atoms, 36 k-points): 10 s on 4 vCPUs (AMD EPYC).", "r²SCAN single point (12 atoms, 144 k-points): 12 s on 16 vCPUs (AMD EPYC).", "r²SCAN single point with band energies (12 atoms, 36 k-points, bands at 125 k-points): 16 s on 16 vCPUs (AMD EPYC).", "r²SCAN single point with band energies, 2 runs (12 atoms, 36 k-points): 13 s (bands at 30 k-points) and 27 s (bands at 31 k-points) on 4 vCPUs (AMD EPYC).", "r²SCAN+SOC single point with band energies, 4 runs (12 atoms, 36 k-points): from 56 s (bands at 74 k-points) to 2.0 min (bands at 128 k-points) on 16 vCPUs (Intel Xeon), summing to 5.1 min.", "BoltzTraP2, band interpolation and Boltzmann transport (12 atoms, 10 bands, 415 irreducible k-points): 6 s on 4 vCPUs (Intel Xeon).", "BoltzTraP2, band interpolation and search for valleys (12 atoms, 10 bands, 415 irreducible k-points): 4 s on 4 vCPUs (Intel Xeon).", "Together these used 93 vCPU-minutes."]}}